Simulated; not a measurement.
{"formula": "Na6MgS4", "space_group": "P6_3mc", "property": "point defect", "of": {"defect": "Al on Mg's site"}, "method": {"name": "r²SCAN supercell at one k-point, searched from several starting structures in PBEsol, corrected for its size, and set against HSE06's band edges", "program": "VASP 6.6.1, with our DFT code for the band edges and the permittivity, and pydefect 0.10.1 for the correction"}, "notes": ["Charges from +1 to −1 were calculated, in a supercell of 66 atoms whose images lie 11.4 Å apart. There, at one mean-value k-point, away from Γ, VASP relaxed eight defect structures with PBEsol, and then, with r²SCAN, the best at each charge that the defect held. A relaxation stops, often at its first step in the second functional, once it is predicted to gain under 4 meV more in the first or 8 meV in the second, and that gain is counted. One that runs out of steps may have up to 50 meV left. The size correction (after Kumagai and Oba) uses a static permittivity of 7.9.", "Aligned by the mean electrostatic potential, HSE06's valence-band top lies 0.42 eV below r²SCAN's, and its conduction-band bottom 0.04 eV below r²SCAN's, whose gap is 3.18 eV with the supercell's settings. Unless it is said below, a deep level stays put while those edges move, so its depth changes by that edge's shift.", "The remaining notes are on the crystal's structure and ground state.", "The gap in r²SCAN is typically 20 to 30% too narrow, by our tests."], "caution": "Some of these results are doubtful; see the notes after them.", "values": {"host_band_gap_eV": 3.56, "stable_charges": [1, 0], "transition_levels": [{"charges": "+1/0", "above_valence_band_eV": 3.49, "below_conduction_band_eV": 0.07, "kind": "shallow donor"}], "formation_energy_with_fermi_level_at_valence_band_top_eV": {"+1": -2.55, "0": 0.94}, "formation_energy_with_fermi_level_in_mid_gap_eV": -0.77, "growth_for_these_energies": {"favours_the_defect": "most", "chemical_potentials_from_elements_at_0_K_eV": {"Al": 0.0, "Mg": -0.67}, "in_equilibrium_with": ["elemental Al", "solid Na₂S from the Materials Project", "solid Na₅AlS₄ from OQMD"]}}, "structure": {"cell": {"a": 9.001, "c": 6.933}, "sites": [["Na", "6c", 0.146, 0.854, 0], ["Na", "6c", 0.467, 0.533, 0.3301], ["Mg", "2b", "1/3", "2/3", 0.713], ["S", "2b", "1/3", "2/3", 0.0632], ["S", "6c", 0.1856, 0.8144, 0.6041]], "relaxed_in": "r²SCAN", "starting_structure": "a guess, made by putting other elements into another crystal's structure, and relaxing or resizing it with learned potentials"}, "ground_state": {"method": "r²SCAN", "program": "our DFT code", "energy_above_hull_meV_per_atom": 0, "magnetic_order": "none"}, "notes_on_the_results": {"notes": ["The level (+1/0) is shallow: no deeper state of its electron was found by a search that began in PBEsol, and a hydrogen-like model with a calculated band mass of 0.32 free-electron masses binds it by roughly 0.069 eV.", "At a charge of +1, it has 4 S at 2.27 Å, where Mg had 4 S at 2.42 Å.", "At a charge of −1 the extra electrons spread widely from each of the search's usual starting structures that settled in PBEsol, whose conduction band lies too low. So two distorted starting structures were relaxed again at a k-point where that band lies 0.65 eV higher. The lowest structure that kept those electrons localised was relaxed in r²SCAN at the usual k-point, but gave no such state there. A DX centre isn't ruled out.", "With the Fermi level less than 2.55 eV above the valence-band top its energy is below zero, so it would form until it had pushed the Fermi level back.", "Only the nearest neighbours are listed, so longer bonds may be left out. HSE06 often makes so wide a gap too narrow, by a few tenths of an eV or, in the widest, by over 2 eV, so levels may lie further from one edge or both than is given, and one just inside the true gap may be missed. The edges' error also passes into the formation energies of charged states, and of those with a shallow or localised carrier."], "on_the_method": {"known_error": "Twenty donors' levels were 0.15 eV from measured ones on average, but the seven deeper than 0.1 eV were 0.4 off and the worst 1.4; formation energies were 0.5 eV off for Schottky and Frenkel pairs, nearly all in halides, and a like calculation of neutral oxygen vacancies was 0.8 eV off."}}, "run_times": {"this_property": ["Our DFT code, r²SCAN single point (22 atoms, 36 k-points): 21 s on 4 vCPUs (Intel Xeon).", "Our DFT code, HSE06 single point (22 atoms, 12 k-points): 41 s on 16 vCPUs (Intel Xeon).", "Our DFT code, r²SCAN single point with band energies (22 atoms, 80 k-points, bands at 4 k-points): 26 s on 4 vCPUs (Intel Xeon).", "Our DFT code, r²SCAN DFPT Γ-point phonons, permittivity and Born charges with their ground state (22 atoms, 36 k-points, further k-points of its own for the field's response): 86 s on 16 vCPUs (Intel Xeon).", "pydefect, finite-size charge corrections, 8 runs: 2 to 3 s each on 4 vCPUs (AMD EPYC), summing to 19 s.", "Its runs, timed or not, include those on the perfect crystal, and any on an element, but not those behind its hull of competing phases."]}}